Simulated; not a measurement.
{"formula": "CaV0.125Zr0.875O3", "space_group": "Pnma", "property": "random alloy", "of": {"alloy": "CaV1-xZrxO3", "x": 0.875}, "method": {"name": "r²SCAN+U (U = 1 eV on V) on a special quasirandom cell of 80 atoms, at 0 K and without the entropy of mixing; the gap is HSE06's without spin–orbit coupling, from that cell's highest filled level to its lowest empty one", "program": "The DFT code, and icet 4.0 for the arrangement", "known_error": "In our tests on seven magnetic oxides of Ti or V, HSE06's gap was 0.9 to 2.2 eV wider than the measured one."}, "notes": ["The gap is that of one small arrangement, whose outermost levels may lie on a few atoms, so it can differ in a larger cell.", "In our tests two codes' mixing energies differed by up to 1.3 meV per atom, which here would be 0.06 eV in the interaction parameter.", "HSE06 can hold up the moments of an open d shell, and open a false gap in a compound that is really a metal, or make a real gap far too wide.", "r²SCAN+U can choose the wrong magnetic order for an end member, or give one to a crystal that really has none.", "The cell holds only 2 V atoms, so it is a rough stand-in for a random alloy.", "The distances are means over each shared site's 6 nearest atoms."], "caution": "Some of these results are doubtful; see the notes after them.", "structure": {"cell": {"a": 5.725, "b": 7.97, "c": 5.541}, "sites": [["Ca", "4c", 0.0512, 0.25, 0.4875], [{"V": 0.125, "Zr": 0.875}, "4a", 0, 0, 0], ["O", "4c", 0.4609, 0.25, 0.6035], ["O", "8d", 0.2008, 0.5545, 0.6984]], "relaxed_in": "r²SCAN+U", "starting_structure": "one between the relaxed CaVO3 and CaZrO3, both begun in the structure of CaVO3, which is a calculated one from the Materials Project"}, "values": {"band_gap_eV": 2.99, "mixing_energy_meV_per_atom": 11.5, "interaction_parameter_eV_per_shared_site": 0.528, "formation_energy_eV_per_atom": -3.579, "net_spin_moment_μB_per_atom": 0.0, "mean_sizes_of_spin_moments_in_atomic_spheres_μB": {"V": 0.8}, "density_g_per_cm3": 4.58, "volume_Å3_per_atom": 12.64, "volume_above_vegards_law_percent": 0.2, "mean_nearest_neighbour_distances_Å": {"V–O": 1.97, "Zr–O": 2.1}}, "ground_state": {"method": "r²SCAN+U", "program": "dft", "energy_above_hull_meV_per_atom": 12}, "notes_on_the_results": {"notes": ["The cell's spins were started in the antiferromagnetic order that was found for CaVO3, with its ions' orbitals filled as in the end members. No other start was tried, so a lower state may exist, and a real alloy's spins may be disordered. The mixing energy is taken from each end member's own lowest state, which for CaZrO3 has no moments.", "The search for the arrangement kept half of the Zr atoms on the sites of each direction of spin, as a random alloy has them on average.", "A U can give moments to a compound with one d electron that really has none, as it does the metal SrVO₃, and VO₂, whose ions really pair. An end member here has similarly small moments, so the alloy's values may share that doubt.", "The structure is the supercell's average, in CaVO3's symmetry, and the atoms lie up to 0.20 Å from its sites. A learned potential took the relaxation's first steps, and DFT finished it.", "The formation energy is relative to fcc Ca, V's fitted energy, ω-Zr (not its usual form) and O₂'s fitted energy."]}, "run_times": {"this_property": ["r²SCAN+U single point, 5 runs (20 atoms): from 13 s (150 k-points, light settings) to 21 s (36 k-points, spin-polarised) on 4 vCPUs (AMD EPYC), summing to 77 s.", "r²SCAN+U single point, 23 runs (spin-polarised): from 10 s (20 atoms, 192 k-points, light settings) to 22 min (80 atoms, 48 k-points) on 16 vCPUs, summing to 31 min.", "r²SCAN+U search for the lowest filling of the orbitals, 2 runs (20 atoms, 18 k-points, spin-polarised, light settings): 15 s to 5.1 min each on 4 vCPUs (AMD EPYC).", "r²SCAN+U relaxation, 3 runs (spin-polarised): from 18 s (20 atoms, 96 k-points, 10 steps) to 9.9 min (80 atoms, 3×3×3 k-mesh, 4 steps) on 16 vCPUs, summing to 11 min.", "r²SCAN+U single point with band energies, 6 runs (spin-polarised): from 16 s (20 atoms, 200 k-points, bands at 10 k-points) to 41 min (80 atoms, 48 k-points, bands at 80 k-points) on 16 vCPUs, summing to 72 min.", "The learned potential PET-MAD, first guess at the structure, which DFT may not use (20 atoms): 12 s on 4 vCPUs (AMD EPYC).", "r²SCAN single point, 3 runs (20 atoms): from 14 s (36 k-points, spin-polarised) to 17 s (150 k-points) on 4 vCPUs (AMD EPYC), summing to 46 s.", "r²SCAN relaxation, 2 runs (20 atoms): 14 s (36 k-points, 4 steps) and 16 s (24 k-points, 6 steps) on 4 vCPUs (AMD EPYC).", "r²SCAN single point with band energies, 2 runs (20 atoms, 150 k-points): 9 s (bands at 15 k-points) and 12 s (bands at 72 k-points) on 16 vCPUs (AMD EPYC).", "The learned potential PET-OMat, relaxations of the shaken end members, with the choice of their supercell (80 atoms): 44 s on 4 vCPUs (AMD EPYC).", "icet and the learned potential PET-OMat, search for a special quasirandom structure, and its relaxation to start DFT from, 2 runs (80 atoms): 40 to 49 s each on 4 vCPUs (AMD EPYC).", "r²SCAN+U relaxation, unconverged (80 atoms, 3×3×3 k-mesh, spin-polarised, 6 steps): 54 min on 16 vCPUs (Intel Xeon).", "HSE06 single point with band energies (80 atoms, 8 k-points, bands at 2 k-points, spin-polarised): 10 min on 32 vCPUs (Intel Xeon).", "Together these used 51 vCPU-hours.", "Its runs, timed or not, include those on its pure end members."]}}